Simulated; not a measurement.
{"formula": "Ti2Nb5Ru", "space_group": "Pbam", "property": "plasma frequency and Fermi velocity", "method": {"name": "r²SCAN", "program": "The DFT code and BoltzTraP2 26.3.1", "known_error": "In our tests on 28 metals, its plasma frequencies missed the measured ones by 13% in the median and were mostly too high, most of all in the magnets Fe and FeSn, at 1.7 and 2.6 times the measured."}, "notes": ["BoltzTraP2 interpolated the bands from 2320 irreducible k-points. The sums over the Fermi surface are at 300 K, without spin–orbit coupling. The plasma frequency is Drude's, unscreened. All electrons are taken to have one mean free path λ, which isn't calculated. Correlations that make electrons heavier are left out."], "values": {"plasma_frequency_eV": 5.15, "rms_fermi_velocity_1e5_m_per_s": 3.79, "resistivity_times_mean_free_path_1e-16_ohm_m2": 7.39, "lowest_plasma_frequency_eV": 3.88, "highest_plasma_frequency_eV": 6.09, "resistivity_times_mean_free_path_along_best_axis_1e-16_ohm_m2": 5.16, "resistivity_times_mean_free_path_along_worst_axis_1e-16_ohm_m2": 13.6}, "structure": {"cell": {"a": 6.516, "b": 13.052, "c": 3.204}, "sites": [["Ti", "4g", 0.222, 0.3827, 0], ["Nb", "2b", 0, 0, 0.5], ["Nb", "4g", 0.2413, 0.1238, 0], ["Nb", "4h", 0.0232, 0.7512, 0.5], ["Ru", "2d", 0, 0.5, 0.5]], "relaxed_in": "r²SCAN", "starting_structure": "a calculated one from the Alexandria database"}, "ground_state": {"method": "r²SCAN", "program": "dft", "energy_above_hull_meV_per_atom": 73, "magnetic_order": "none"}, "notes_on_the_results": {"notes": ["The plasma frequency is 6.09 eV along c, 5.25 along a and 3.88 along b, with a root mean square of 5.15. On their own k-mesh, these sums have 1.20 states per eV and atom at the Fermi level.", "The resistivity times λ is 5.16 × 10⁻¹⁶ Ω m² along c, 7.22 along a and 13.6 along b, with a harmonic mean of 7.39."]}, "run_times": {"this_property": ["r²SCAN single point with band energies, 12 runs (16 atoms, 180 k-points): from 15 s (bands at 64 k-points) to 84 s (bands at 773 k-points) on 16 vCPUs, summing to 7.9 min.", "BoltzTraP2, band interpolation and Boltzmann transport, 5 runs (16 atoms): from 4 s (17 bands, 153 irreducible k-points) to 50 s (17 bands, 2,320 irreducible k-points) on 4 vCPUs (AMD EPYC), summing to 76 s.", "Together these used 2.2 vCPU-hours."]}}